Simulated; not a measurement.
{"formula": "GaSnGe2", "space_group": "I-42d", "property": "plasma frequency and Fermi velocity", "method": {"name": "r²SCAN", "program": "The DFT code and BoltzTraP2 26.3.1", "known_error": "In our tests on 28 metals, its plasma frequencies missed the measured ones by 13% in the median and were mostly too high, most of all in the magnets Fe and FeSn, at 1.7 and 2.6 times the measured."}, "notes": ["BoltzTraP2 interpolated the bands from 278 irreducible k-points. The sums over the Fermi surface are at 300 K, without spin–orbit coupling. The plasma frequency is Drude's, unscreened. All electrons are taken to have one mean free path λ, which isn't calculated. Correlations that make electrons heavier are left out.", "The remaining notes are on the crystal's structure and ground state.", "r²SCAN puts grey tin, the reference for Sn, about 0.1 eV per atom too far below white tin, the metal (against the real difference in Mehl et al., arXiv:2010.07168). So a metal's formation energy can be about 0.1 eV too high for each Sn atom, as our fit to measured intermetallics also finds, with a wide scatter. That changes its energy above the hull only where elemental Sn is a competing phase."], "structure": {"cell": {"a": 5.91, "c": 11.824}, "sites": [["Ga", "4a", 0, 0, 0], ["Sn", "4b", 0, 0, 0.5], ["Ge", "8d", 0.2239, 0.25, 0.125]], "relaxed_in": "r²SCAN", "starting_structure": "a calculated one from the Alexandria database"}, "values": {"plasma_frequency_eV": 5.03, "rms_fermi_velocity_1e5_m_per_s": 7.19, "resistivity_times_mean_free_path_1e-16_ohm_m2": 15.9, "lowest_plasma_frequency_eV": 5.0, "highest_plasma_frequency_eV": 5.08, "resistivity_times_mean_free_path_along_best_axis_1e-16_ohm_m2": 15.6, "resistivity_times_mean_free_path_along_worst_axis_1e-16_ohm_m2": 16.0}, "ground_state": {"method": "r²SCAN", "program": "dft", "energy_above_hull_meV_per_atom": 91, "magnetic_order": "none"}, "notes_on_the_results": {"notes": ["The plasma frequency is 5.00 eV in the ab plane and 5.08 along c, with a root mean square of 5.03. On their own k-mesh, these sums have 0.48 states per eV and atom at the Fermi level.", "The resistivity times λ is 16.0 × 10⁻¹⁶ Ω m² in the ab plane and 15.6 along c, with a harmonic mean of 15.9."]}, "run_times": {"this_property": ["r²SCAN single point with band energies, 2 runs (8 atoms, 245 k-points): 34 s (bands at 46 k-points) and 49 s (bands at 105 k-points) on 4 vCPUs (Intel Xeon).", "r²SCAN single point with band energies, 3 runs (8 atoms, 245 k-points): from 18 s (bands at 320 k-points) to 27 s (bands at 278 k-points) on 16 vCPUs, summing to 67 s.", "BoltzTraP2, band interpolation and Boltzmann transport, 3 runs (8 atoms, 6 bands): from 8 s (105 irreducible k-points) to 10 s (46 irreducible k-points) on 4 vCPUs (AMD EPYC), summing to 26 s.", "Together these used 25 vCPU-minutes."]}}